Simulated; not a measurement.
{"formula": "AgPaS3", "space_group": "Pmc2_1", "property": "electric field gradients and quadrupole couplings", "method": {"name": "r²SCAN", "program": "dft", "known_error": "In our tests on 74 crystals, 83 quadrupole couplings of various elements lay typically 10% from the measured ones, and within 25% four times in five, though small ones can be far off."}, "notes": ["The gradients are for atoms at rest. Vzz is the tensor's principal value of largest size. A coupling is the size of eQVzz/h, for the isotope's tabulated quadrupole moment Q (Stone, IAEA, INDC(NDS)-0833, 2021). A site's number counts its element's sites in the structure's order.", "Spin–orbit coupling is left out, which can move the gradients at and beside Pa. In our tests it moved some heavy elements' by next to nothing, and Bi's in Bi₂Se₃ by over half.", "The remaining notes are on the crystal's structure and ground state.", "Few compounds of Pa have been made, so a missing competing phase is likelier than usual.", "r²SCAN puts Cu's and Ag's filled d levels too high, so such a compound's gap is typically 0.6 to 1.1 eV too narrow, and can close."], "caution": "Some of these results are doubtful; see the notes after them.", "values": {"sites": {"Ag": {"Vzz_1e21_V_per_m2": 3.27, "asymmetry": 0.63}, "Pa": {"Vzz_1e21_V_per_m2": null}, "S1": {"Vzz_1e21_V_per_m2": -3.08, "asymmetry": 0.48, "Vzz_axis": "along a", "isotope": "33S", "quadrupole_coupling_size_MHz": 5.16, "highest_NQR_line_MHz": 2.68}, "S2": {"Vzz_1e21_V_per_m2": -2.67, "asymmetry": 0.03, "Vzz_axis": "at 82° to its shortest bond (to Pa)", "isotope": "33S", "quadrupole_coupling_size_MHz": 4.49, "highest_NQR_line_MHz": 2.24}, "S3": {"Vzz_1e21_V_per_m2": 4.03, "asymmetry": 0.36, "Vzz_axis": "along b", "isotope": "33S", "quadrupole_coupling_size_MHz": 6.76, "highest_NQR_line_MHz": 3.45}}}, "structure": {"cell": {"a": 3.928, "b": 8.344, "c": 6.695}, "sites": [["Ag", "2a", 0, 0.1366, 0], ["Pa", "2b", 0.5, 0.3716, 0.4449], ["S", "2a", 0, 0.1514, 0.3865], ["S", "2a", 0, 0.4663, 0.1406], ["S", "2b", 0.5, 0.2691, 0.808]], "relaxed_in": "r²SCAN", "starting_structure": "a calculated one from the Alexandria database"}, "ground_state": {"method": "r²SCAN", "program": "dft", "energy_above_hull_meV_per_atom": 103, "magnetic_order": "none"}, "notes_on_the_results": {"notes": ["In 10²¹ V/m², Vzz comes out as +23.2 (asymmetry 0.76) at Pa. That isn't given as a value, since the f shell may be partly filled, and this calculation can't be relied on for which of its orbitals are filled.", "By Löwdin's projections, S1's p orbital along the axis of Vzz holds 1.53 electrons, and the two across it 1.52 each on average; S2's p orbital along the axis of Vzz holds 1.54 electrons, and the two across it 1.43 each on average; S3's p orbital along the axis of Vzz holds 1.48 electrons, and the two across it 1.55 each on average. These counts move charge from anions to cations, so they compare only between sites with like neighbours, and to about 0.03 electron. In our tests an imbalance of under 0.2 electron followed the gradient poorly.", "At Ag, a coarser mesh of k-points may change the gradient by up to a quarter, or by 0.04 × 10²¹ V/m² where it is small.", "The remaining notes are on the crystal's structure and ground state.", "The crystal lies 103 meV per atom above another structure of this formula, one from our own calculations in space group Cmcm."]}, "run_times": {"this_property": ["r²SCAN single point with electric field gradients, 2 runs (10 atoms): 26 s (840 k-points) and 42 s (1,764 k-points) on 16 vCPUs (AMD EPYC).", "r²SCAN single point (10 atoms, 420 k-points): 41 s on 4 vCPUs (AMD EPYC).", "Together these used 21 vCPU-minutes."]}}